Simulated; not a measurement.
{"property": "XPS core-level shifts at a defect", "host": "monoclinic HfO₂", "formula": "HfO2", "space_group": "P2_1/c", "defect": "Mg on a site of Hf next to Si on a site of Hf", "symbol": "Mg_Hf–Si_Hf(-2)", "charge": -2, "series": ["Core-level shifts of Mg in monoclinic HfO₂", "Core-level shifts of Si in monoclinic HfO₂", "Core-level shifts of the host's atoms around a guest on a site of Hf next to Si on a site of Hf in monoclinic HfO₂"], "method": "Every value is calculated by DFT, and not measured, in the plane-wave PAW program VASP 6.6.1. The cell has 144 sites, on a lattice from r²SCAN in our DFT code, with one mean-value k-point, a cutoff of 410 eV and the PAW files Hf_sv_GW, Mg_GW, O and Si_GW. The start is the lowest state of this charge in an earlier search of many sites, shapes and spins, in r²SCAN and HSE06. Its relaxation is in the meta-GGA r²SCAN, as a closed shell. That state's bonds, charges and core levels are used to choose at most three atoms, within 5.5 Å of the defect. On that structure, r²SCAN, the screened hybrid HSE06 and the GGA PBEsol give each one's binding energy as the difference of two total energies (ΔSCF), without and with a whole core hole. Its electron leaves the cell, the valence electrons relax, and the atoms and the other core electrons are held. The hole has no spin, and there is no spin–orbit coupling. Such an energy holds a constant of the PAW file, so only its shift is given, from a reference in the same supercell. Our own code aligns each cell with the perfect one by its far atoms' core levels, and takes out the potential of a charged defect's images, as Kumagai and Oba's point charges (Phys. Rev. B 89, 195205) in the crystal's calculated static permittivity. Bader charges are from critic2, with the smooth valence density summed in the whole density's basins, so they can differ from all-electron ones. The warm-ups start from neutral atoms' density, which in a charged cell draws a harmless warning from VASP's mixer (BRMIX).", "definitions": "A positive shift is to a higher binding energy. It's that between two peaks of one sample, with one Fermi level, in the limit of few defects. A defect that moves the Fermi level also moves all the peaks together, which isn't counted. A charged defect's own potential is counted, with no screening by free carriers or by a nearby defect of the other sign. The initial-state part is from the Kohn–Sham core level in the ground state, and the screening part is the rest, which is negative where the electrons screen the hole better than at the reference. The final state is the one that an SCF with a closed shell reached, and there are no satellites, widths or intensities. Few atoms lie beside a dilute defect, so a shift doesn't show that its peak could be seen. A small v is a vacancy.", "lab_check": "This method missed its lab check, whose mark was a mean miss of 25%. On 36 shifts of a host's atom with one or two known bonds changed, r²SCAN's mean miss was 0.63 eV, or 56% of the measured shifts' mean size (59% in HSE06 and 52% in PBEsol). Of the 34 that were measured at 0.3 eV or more, it gave 33 the right sign and 1 almost no shift, but it gave the smaller shift of Si–H in silicon the wrong sign. All are lines of O, C, Si, Ge or As, so no metal's line was checked, and none was measured at a lone defect in a bulk crystal. They are of the same bond at a surface, at an interface or in a film, where its strain, screening and charge differ. Our shift was too large in 13 of the 14 where our defect was charged (mostly O–H), and too small in 15 of the 22 where it was neutral. On 6 shifts between two forms of a guest, mostly in heavily doped or implanted samples, r²SCAN's mean miss was 2.55 eV (89%), with every sign right. Most of that miss is from two shifts in SiO₂ between forms of opposite charge, which it made about 2.5 times too large.", "known_error": "In our tests in r²SCAN, a cell about twice as large moved 35 shifts at 16 charged defects by a mean 0.02 eV (1.5% of their mean size) and at most 0.08, and 12 shifts at 6 neutral ones by a mean 0.04 eV (6%) and at most 0.15, at a deep defect in silicon. A cutoff of 600 eV with harder PAW files for the light elements moved 20 shifts by a mean 0.01 eV (0.7%). Like atoms' core levels in the perfect cells differ by up to 0.04 eV, and mostly by under 0.01, so a shift of under 0.1 eV means little. Searching 61 defects again, with three times the random moves, found a lower state at 7 of their 183 stable charges (4%).", "notes": ["In our test on one pair of gas molecules, the frozen core of this PAW file for Mg made the Mg 2p shift 13% larger than all-electron ΔSCF's in PySCF.", "In our tests on a few gas molecules, the frozen core of this PAW file for Si made Si 2p shifts about 10% larger than all-electron ΔSCF's in PySCF with bonds to F or Cl, and about 20% with bonds to O."], "lines": [{"line": "Mg 2p", "atom": "Mg1", "which": "the defect's own Mg", "neighbours_in_r²SCAN": "6 O at 1.98 to 2.19 Å", "Bader_charge_in_r²SCAN_e": 1.7, "against": "the line of Mg_Hf(-2) in the same crystal", "shift_eV": {"r²SCAN": -0.17, "HSE06": -0.17, "PBEsol": -0.17}, "agreement_between_methods": "The three methods agree on the sign. They span 0.00 eV, or 0% of their mean size.", "parts_in_r²SCAN_eV": {"initial_state": -0.14, "screening": -0.03}, "alignment_and_images_included_in_r²SCAN_eV": -0.05, "reference_sites_in_r²SCAN": [{"neighbours": "7 O at 2.01 to 2.49 Å", "Bader_charge_e": 1.71}]}, {"line": "Si 2p", "atom": "Si2", "which": "the defect's own Si", "neighbours_in_r²SCAN": "4 O at 1.64 to 1.70 Å", "Bader_charge_in_r²SCAN_e": 3.15, "against": "the line of Si_Hf(0) in the same crystal", "shift_eV": {"r²SCAN": -0.71, "HSE06": -0.73, "PBEsol": -0.68}, "agreement_between_methods": "The three methods agree on the sign. They span 0.05 eV, or 7% of their mean size.", "parts_in_r²SCAN_eV": {"initial_state": -0.76, "screening": 0.05}, "alignment_and_images_included_in_r²SCAN_eV": -0.46, "reference_sites_in_r²SCAN": [{"neighbours": "4 O at 1.64 to 1.73 Å", "Bader_charge_e": 3.15}]}, {"line": "O 1s", "atom": "O3", "which": "the O whose bonds the defect changes most, or one of several such, which is on or near a site of its own, 1.6 Å from the nearest part of the defect", "neighbours_in_r²SCAN": "1 Si at 1.64 Å, 1 Hf at 2.06 Å and 1 Mg at 2.08 Å", "Bader_charge_in_r²SCAN_e": -1.51, "against": "the line of O on the same kind of site in the perfect crystal", "shift_eV": {"r²SCAN": 0.2, "HSE06": 0.17, "PBEsol": 0.15}, "shift_from_the_mean_line_of_all_its_sites_eV": {"r²SCAN": -0.05, "HSE06": -0.09, "PBEsol": -0.09}, "agreement_between_methods": "The three methods agree on the sign. They span 0.05 eV, or 29% of their mean size.", "parts_in_r²SCAN_eV": {"initial_state": -0.38, "screening": 0.58}, "alignment_and_images_included_in_r²SCAN_eV": -0.52, "reference_sites_in_r²SCAN": [{"share": 0.5, "neighbours": "4 Hf at 2.14 to 2.25 Å", "Bader_charge_e": -1.35, "shift_from_the_mean_eV": 0.24}, {"is_this_atom's": true, "share": 0.5, "neighbours": "3 Hf at 2.04 to 2.14 Å", "Bader_charge_e": -1.29, "shift_from_the_mean_eV": -0.24}]}], "structure_in_r²SCAN": {"shape": "One Mg lies on a 7-fold site of Hf, with 6 O at 1.98 to 2.19 Å. One Si lies 0.73 Å from a 7-fold site of Hf, with 4 O at 1.64 to 1.70 Å. Those two atoms are 3.11 Å apart.", "largest_force_eV_per_Å": 0.03, "triplet_above_the_closed_shell_at_this_structure_and_k_point_eV": 4.67, "nearest_and_most_shifted_atoms": {"columns": "atom, x, y and z (Å from the defect's middle), Bader charge (e), and initial-state shift (eV; Hf 4f, Mg 2p, O 1s and Si 2p) from its own site in the perfect crystal, or for one of the defect's own atoms from its reference", "rows": ["Mg1 -0.380 -0.944 1.177 +1.70 -0.14", "Si2 0.380 0.945 -1.176 +3.15 -0.76", "O3 0.824 0.540 0.350 -1.51 -0.38", "O4 1.051 -0.122 -2.255 -1.50 +0.21", "O5 -1.251 0.565 -0.997 -1.51 -0.49", "O6 1.453 2.258 -1.293 -1.48 +0.12", "O7 1.307 -1.972 1.370 -1.32 -0.98", "O8 0.319 -0.136 2.983 -1.31 -0.89", "O9 -1.561 -2.394 2.221 -1.37 -0.66", "O10 -1.123 -2.176 -0.440 -1.39 -0.80", "O11 -2.012 0.318 1.918 -1.40 -0.85", "O12 -1.191 3.077 -0.342 -1.30 -0.92", "Hf13 2.440 1.778 0.638 +2.62 -0.27", "O14 -1.268 0.163 -3.522 -1.29 -1.08", "O15 -0.744 2.901 -3.143 -1.30 -1.03", "Hf16 1.983 -1.235 3.175 +2.63 -0.59"]}, "references": {"Mg_Hf(-2)": "One Mg lies on a 7-fold site of Hf, with 7 O at 2.01 to 2.49 Å.", "Si_Hf(0)": "One Si lies 0.52 Å from a 7-fold site of Hf, with 4 O at 1.64 to 1.73 Å."}, "primitive_cell_Å": ["5.1136 0.0000 -0.0068", "0.0000 5.1816 0.0000", "-0.8647 0.0000 5.2237"], "supercell_matrix": [[-1, 2, -1], [1, 2, 1], [2, -1, -1]], "nearest_image_Å": 12.4}, "run_times": ["r²SCAN relaxation in VASP, with core levels and a triplet's single point, 3 runs (144 atoms): 533 to 708 s each on 16 vCPUs (AMD EPYC, Intel Xeon).", "r²SCAN relaxation of the perfect cell in VASP, with core levels and Bader charges (144 atoms): 341 s on 16 vCPUs (AMD EPYC).", "r²SCAN single point in VASP, and its Bader charges in critic2, 4 runs (144 atoms): 196 to 359 s each on 16 vCPUs (AMD EPYC, Intel Xeon).", "r²SCAN single points without a core hole and with each, in VASP, from a semilocal warm-up, 4 runs (144 atoms): 379 to 1,510 s each on 16 vCPUs (AMD EPYC).", "HSE06 single point without a core hole, in VASP, from a semilocal warm-up, 4 runs (144 atoms): 1,096 to 2,164 s each on 16 vCPUs (AMD EPYC, Intel Xeon).", "HSE06 single point with a core hole, in VASP, from a semilocal warm-up, 7 runs (144 atoms): 1,254 to 2,495 s each on 16 vCPUs (AMD EPYC, Intel Xeon).", "PBEsol single points without a core hole and with each, in VASP, from a semilocal warm-up, 4 runs (144 atoms): 199 to 597 s each on 16 vCPUs (AMD EPYC).", "PBEsol single point without a core hole, in VASP, from a semilocal warm-up (144 atoms): 222 s on 16 vCPUs (AMD EPYC)."]}